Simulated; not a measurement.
{"material": "monolayer PtSe₂ on Zn(0001)", "family": "contacts to monolayer semiconductors", "design": {"channel": "PtSe2", "contact": "Zn", "face": null}, "system": "monolayer PtSe₂ on Zn(0001)", "channel": "PtSe₂", "contact": "Zn", "contact_structure": "hcp", "contact_face": "(0001)", "method": "One unstrained sheet on a slab of the contact, relaxed in r²SCAN+rVV10 by our DFT code, with 0.1 eV of Gaussian smearing, from a structure that the learned potential PET-MAD had chosen and relaxed. The free sheet's HSE06 band edges, with spin–orbit shifts from r²SCAN in VASP, are placed by the electrostatic potential at the sheet's innermost atoms. The values are the cells' weighted mean.", "check_against_measurements": {"summary": "Against published spectra of 18 monolayers on clean conductors (such as those of Bruix et al.), hole barriers were 0.20 eV off (root mean square, and 0.64 at worst), and the change from one channel to another 0.13 eV off, while three monolayer transistors' electron barriers (Xing et al. and Liu et al.) were 0.16 to 0.63 eV under the calculated ones. The change from one contact to another is much less sure: in those spectra it was 0.23 eV off, no better than predicting no change (0.20), and in devices, mostly of thicker flakes that were calculated as one sheet, it was 0.34 eV off against 0.42, a gain that rests on one laboratory's series, with only 5 of 14 large calculated changes measured at half their size or more. One more measured contact gave no result, as its relaxation didn't settle. A later comparison, with one spectrum each of MoSSe, WSSe, PtTe₂, phosphorene, arsenene and PbI₂ (such as that of Sakano et al.), was worse: their hole barriers were 0.38 eV off (0.73 for phosphorene), and a change of channel 0.41 eV, against 0.73 for predicting none. Beyond those, only the dichalcogenides of Mo and W, PtSe₂, InSe and GaSe were compared. The other properties, the metallic compounds and most of the other contacts weren't.", "properties": {"electron barrier": {"bar": "missed, with an error of 0.23 eV in a change of contact in spectra, against 0.20 for predicting no change, though it met the bar in devices and, over all the spectra, for a change of channel", "least_change_taken_as_resolved": "0.45 eV"}, "hole barrier": {"bar": "missed, with an error of 0.23 eV in a change of contact in spectra, against 0.20 for predicting no change, though it met the bar in devices and, over all the spectra, for a change of channel", "least_change_taken_as_resolved": "0.45 eV"}}, "failed": {"a barrier's change between two contacts, against spectra": "an error in a change of 0.23 eV, against a bar of 0.40 and 0.20 for predicting no change, though it beat that against devices"}}, "limits": "This is an ideal, clean and static contact to an undoped sheet, unlike a metal that is evaporated straight onto one. The free sheet's edges are moved rigidly, which leaves out the contact's screening of the gap and the mixing of their states. Barriers read from transistors can be far lower. Only pure Fe, Co and Ni have spin, and no charge density wave is looked for, though a contact's free top layer can relax into one. The sheet can shift one thin slab's work function by up to about 0.3 eV.", "definitions": "The electron barrier is the sheet's conduction edge less the Fermi level, and the hole barrier the Fermi level less its valence edge. The spacing is between the two facing planes of atoms. The work of separation parts the two without letting either relax.", "free_sheet": {"structure": "1T", "lattice_A": [3.684, 3.684], "ionisation_energy_eV": 5.874, "electron_affinity_eV": 4.133}, "values": {"electron_barrier_eV": 0.601, "hole_barrier_eV": 1.14, "work_function_of_slab_underside_eV": 4.283, "vacuum_level_change_on_adding_sheet_eV": 0.405, "rigid_work_of_separation_J_per_m2": 0.572, "spacing_between_outer_planes_A": 2.931}, "cells": [{"contact_thickness": "4 planes", "contact_strains": [0.0391, -0.0423], "area_A2": 117.56, "weight": 0.5, "values": {"electron_barrier_eV": 0.627, "hole_barrier_eV": 1.114, "work_function_of_slab_underside_eV": 4.33, "vacuum_level_change_on_adding_sheet_eV": 0.39, "rigid_work_of_separation_J_per_m2": 0.557, "spacing_between_outer_planes_A": 2.947}, "largest_force_eV_per_A": 0.026, "structure_from_learned_potential": {"cell_A": [[-1.842, 9.572, 0.0], [-11.053, -6.382, 0.0], [0.0, 0.0, 27.007]], "symbols": ["Pt", "Se", "Se", "Pt", "Se", "Se", "Pt", "Se", "Se", "Pt", "Se", "Se", "Pt", "Se", "Se", "Pt", "Se", "Se", "Pt", "Se", "Se", "Pt", "Se", "Se", "Pt", "Se", "Se", "Pt", "Se", "Se", "Zn", "Zn", "Zn", "Zn", "Zn", "Zn", "Zn", "Zn", "Zn", "Zn", "Zn", "Zn", "Zn", "Zn", "Zn", "Zn", "Zn", "Zn", "Zn", "Zn", "Zn", "Zn", "Zn", "Zn", "Zn", "Zn", "Zn", "Zn", "Zn", "Zn", "Zn", "Zn", "Zn", "Zn", "Zn", "Zn", "Zn", "Zn", "Zn", "Zn", "Zn", "Zn", "Zn", "Zn", "Zn", "Zn", "Zn", "Zn", "Zn", "Zn", "Zn", "Zn", "Zn", "Zn", "Zn", "Zn", "Zn", "Zn", "Zn", "Zn", "Zn", "Zn", "Zn", "Zn", "Zn", "Zn", "Zn", "Zn", "Zn", "Zn", "Zn", "Zn", "Zn", "Zn", "Zn", "Zn", "Zn", "Zn", "Zn", "Zn"], "positions_A": [[-12.354, 2.862, 18.624], [-12.337, 4.968, 19.997], [-10.527, 3.951, 17.303], [-14.174, 6.047, 18.671], [-14.161, 8.181, 20.004], [-12.339, 7.09, 17.322], [-8.651, 2.856, 18.57], [-8.653, 4.949, 19.969], [-6.774, 3.949, 17.302], [-10.496, 6.046, 18.653], [-10.5, 8.181, 19.976], [-8.647, 7.09, 17.319], [-12.341, 9.226, 18.62], [-12.326, 11.374, 19.934], [-10.497, 10.262, 17.291], [-6.804, 6.044, 18.659], [-6.828, 8.165, 20.007], [-4.967, 7.115, 17.344], [-8.651, 9.218, 18.626], [-8.66, 11.372, 19.933], [-6.786, 10.262, 17.318], [-3.124, 6.045, 18.671], [-3.116, 8.177, 20.008], [-1.324, 7.104, 17.317], [-4.97, 9.231, 18.679], [-4.982, 11.372, 20.003], [-3.165, 10.315, 17.334], [-6.792, 12.425, 18.613], [-6.805, 14.53, 19.992], [-4.924, 13.508, 17.326], [-8.918, -5.121, 14.732], [-11.048, -3.694, 14.287], [-6.727, -3.85, 14.278], [-8.834, -2.385, 14.319], [-10.967, -0.931, 14.228], [-4.52, -2.545, 14.364], [-6.637, -1.079, 14.259], [-8.75, 0.332, 14.735], [-10.849, 1.745, 14.198], [-2.3, -1.265, 14.285], [-4.438, 0.179, 14.739], [-6.553, 1.602, 14.202], [-8.651, 3.044, 14.201], [-0.063, -0.004, 14.269], [-2.217, 1.436, 14.484], [-4.341, 2.871, 14.226], [-6.44, 4.304, 14.735], [-2.113, 4.152, 14.602], [-4.233, 5.593, 14.24], [-2.01, 6.874, 14.727], [-9.518, -3.723, 11.86], [-11.637, -2.287, 11.86], [-7.308, -2.446, 11.86], [-9.426, -1.01, 11.86], [-11.545, 0.425, 11.86], [-5.097, -1.17, 11.86], [-7.215, 0.266, 11.86], [-9.334, 1.702, 11.86], [-11.452, 3.138, 11.86], [-2.886, 0.106, 11.86], [-5.005, 1.542, 11.86], [-7.123, 2.978, 11.86], [-9.242, 4.414, 11.86], [-0.676, 1.383, 11.86], [-2.794, 2.819, 11.86], [-4.913, 4.254, 11.86], [-7.031, 5.69, 11.86], [-2.702, 5.531, 11.86], [-4.82, 6.967, 11.86], [-2.61, 8.243, 11.86], [-8.843, -5.105, 9.448], [-10.961, -3.669, 9.448], [-6.632, -3.829, 9.448], [-8.751, -2.393, 9.448], [-10.869, -0.957, 9.448], [-4.421, -2.553, 9.448], [-6.54, -1.117, 9.448], [-8.658, 0.319, 9.448], [-10.777, 1.755, 9.448], [-2.211, -1.276, 9.448], [-4.329, 0.16, 9.448], [-6.448, 1.595, 9.448], [-8.566, 3.031, 9.448], [0.0, 0.0, 9.448], [-2.119, 1.436, 9.448], [-4.237, 2.872, 9.448], [-6.356, 4.308, 9.448], [-2.026, 4.148, 9.448], [-4.145, 5.584, 9.448], [-1.934, 6.86, 9.448], [-9.518, -3.723, 7.0], [-11.637, -2.287, 7.0], [-7.308, -2.446, 7.0], [-9.426, -1.01, 7.0], [-11.545, 0.425, 7.0], [-5.097, -1.17, 7.0], [-7.215, 0.266, 7.0], [-9.334, 1.702, 7.0], [-11.452, 3.138, 7.0], [-2.886, 0.106, 7.0], [-5.005, 1.542, 7.0], [-7.123, 2.978, 7.0], [-9.242, 4.414, 7.0], [-0.676, 1.383, 7.0], [-2.794, 2.819, 7.0], [-4.913, 4.254, 7.0], [-7.031, 5.69, 7.0], [-2.702, 5.531, 7.0], [-4.82, 6.967, 7.0], [-2.61, 8.243, 7.0]]}, "structure_after_dft": {"cell_A": [[-1.842, 9.572, 0.0], [-11.053, -6.382, 0.0], [0.0, 0.0, 27.007]], "symbols": ["Pt", "Se", "Se", "Pt", "Se", "Se", "Pt", "Se", "Se", "Pt", "Se", "Se", "Pt", "Se", "Se", "Pt", "Se", "Se", "Pt", "Se", "Se", "Pt", "Se", "Se", "Pt", "Se", "Se", "Pt", "Se", "Se", "Zn", "Zn", "Zn", "Zn", "Zn", "Zn", "Zn", "Zn", "Zn", "Zn", "Zn", "Zn", "Zn", "Zn", "Zn", "Zn", "Zn", "Zn", "Zn", "Zn", "Zn", "Zn", "Zn", "Zn", "Zn", "Zn", "Zn", "Zn", "Zn", "Zn", "Zn", "Zn", "Zn", "Zn", "Zn", "Zn", "Zn", "Zn", "Zn", "Zn", "Zn", "Zn", "Zn", "Zn", "Zn", "Zn", "Zn", "Zn", "Zn", "Zn", "Zn", "Zn", "Zn", "Zn", "Zn", "Zn", "Zn", "Zn", "Zn", "Zn", "Zn", "Zn", "Zn", "Zn", "Zn", "Zn", "Zn", "Zn", "Zn", "Zn", "Zn", "Zn", "Zn", "Zn", "Zn", "Zn", "Zn", "Zn", "Zn", "Zn"], "positions_A": [[-12.345, 2.858, 18.602], [-12.327, 4.964, 19.964], [-10.519, 3.951, 17.263], [-14.17, 6.041, 18.649], [-14.158, 8.179, 19.966], [-12.336, 7.084, 17.296], [-8.645, 2.855, 18.538], [-8.644, 4.943, 19.928], [-6.765, 3.947, 17.257], [-10.49, 6.044, 18.63], [-10.493, 8.181, 19.939], [-8.641, 7.084, 17.287], [-12.337, 9.224, 18.594], [-12.316, 11.37, 19.896], [-10.49, 10.262, 17.246], [-6.8, 6.042, 18.632], [-6.822, 8.164, 19.968], [-4.958, 7.108, 17.316], [-8.645, 9.216, 18.597], [-8.658, 11.368, 19.891], [-6.776, 10.261, 17.277], [-3.12, 6.04, 18.646], [-3.108, 8.174, 19.974], [-1.316, 7.099, 17.282], [-4.964, 9.227, 18.654], [-4.98, 11.368, 19.967], [-3.153, 10.308, 17.307], [-6.789, 12.422, 18.588], [-6.803, 14.527, 19.956], [-4.922, 13.5, 17.297], [-8.893, -5.114, 14.617], [-11.016, -3.681, 14.269], [-6.694, -3.842, 14.243], [-8.806, -2.391, 14.255], [-10.926, -0.943, 14.198], [-4.486, -2.552, 14.286], [-6.599, -1.099, 14.219], [-8.716, 0.323, 14.618], [-10.825, 1.75, 14.173], [-2.265, -1.272, 14.245], [-4.397, 0.168, 14.595], [-6.52, 1.6, 14.18], [-8.623, 3.038, 14.164], [-0.04, -0.001, 14.219], [-2.183, 1.434, 14.362], [-4.308, 2.87, 14.191], [-6.41, 4.308, 14.614], [-2.081, 4.153, 14.443], [-4.201, 5.59, 14.22], [-1.985, 6.868, 14.609], [-9.518, -3.723, 11.847], [-11.637, -2.287, 11.847], [-7.308, -2.446, 11.847], [-9.426, -1.01, 11.847], [-11.545, 0.425, 11.847], [-5.097, -1.17, 11.847], [-7.215, 0.266, 11.847], [-9.334, 1.702, 11.847], [-11.452, 3.138, 11.847], [-2.886, 0.106, 11.847], [-5.005, 1.542, 11.847], [-7.123, 2.978, 11.847], [-9.242, 4.414, 11.847], [-0.676, 1.383, 11.847], [-2.794, 2.819, 11.847], [-4.913, 4.254, 11.847], [-7.031, 5.69, 11.847], [-2.702, 5.531, 11.847], [-4.82, 6.967, 11.847], [-2.61, 8.243, 11.847], [-8.843, -5.105, 9.498], [-10.961, -3.669, 9.498], [-6.632, -3.829, 9.498], [-8.751, -2.393, 9.498], [-10.869, -0.957, 9.498], [-4.421, -2.553, 9.498], [-6.54, -1.117, 9.498], [-8.658, 0.319, 9.498], [-10.777, 1.755, 9.498], [-2.211, -1.276, 9.498], [-4.329, 0.16, 9.498], [-6.448, 1.595, 9.498], [-8.566, 3.031, 9.498], [0.0, 0.0, 9.498], [-2.119, 1.436, 9.498], [-4.237, 2.872, 9.498], [-6.356, 4.308, 9.498], [-2.026, 4.148, 9.498], [-4.145, 5.584, 9.498], [-1.934, 6.86, 9.498], [-9.518, -3.723, 7.087], [-11.637, -2.287, 7.087], [-7.308, -2.446, 7.087], [-9.426, -1.01, 7.087], [-11.545, 0.425, 7.087], [-5.097, -1.17, 7.087], [-7.215, 0.266, 7.087], [-9.334, 1.702, 7.087], [-11.452, 3.138, 7.087], [-2.886, 0.106, 7.087], [-5.005, 1.542, 7.087], [-7.123, 2.978, 7.087], [-9.242, 4.414, 7.087], [-0.676, 1.383, 7.087], [-2.794, 2.819, 7.087], [-4.913, 4.254, 7.087], [-7.031, 5.69, 7.087], [-2.702, 5.531, 7.087], [-4.82, 6.967, 7.087], [-2.61, 8.243, 7.087]]}}, {"contact_thickness": "5 planes", "contact_strains": [0.0391, -0.0423], "area_A2": 117.56, "weight": 0.5, "values": {"electron_barrier_eV": 0.576, "hole_barrier_eV": 1.165, "work_function_of_slab_underside_eV": 4.237, "vacuum_level_change_on_adding_sheet_eV": 0.42, "rigid_work_of_separation_J_per_m2": 0.588, "spacing_between_outer_planes_A": 2.916}, "largest_force_eV_per_A": 0.032, "structure_from_learned_potential": {"cell_A": [[-1.842, 9.572, 0.0], [-11.053, -6.382, 0.0], [0.0, 0.0, 29.417]], "symbols": ["Pt", "Se", "Se", "Pt", "Se", "Se", "Pt", "Se", "Se", "Pt", "Se", "Se", "Pt", "Se", "Se", "Pt", "Se", "Se", "Pt", "Se", "Se", "Pt", "Se", "Se", "Pt", "Se", "Se", "Pt", "Se", "Se", "Zn", "Zn", "Zn", "Zn", "Zn", "Zn", "Zn", "Zn", "Zn", "Zn", "Zn", "Zn", "Zn", "Zn", "Zn", "Zn", "Zn", "Zn", "Zn", "Zn", "Zn", "Zn", "Zn", "Zn", "Zn", "Zn", "Zn", "Zn", "Zn", "Zn", "Zn", "Zn", "Zn", "Zn", "Zn", "Zn", "Zn", "Zn", "Zn", "Zn", "Zn", "Zn", "Zn", "Zn", "Zn", "Zn", "Zn", "Zn", "Zn", "Zn", "Zn", "Zn", "Zn", "Zn", "Zn", "Zn", "Zn", "Zn", "Zn", "Zn", "Zn", "Zn", "Zn", "Zn", "Zn", "Zn", "Zn", "Zn", "Zn", "Zn", "Zn", "Zn", "Zn", "Zn", "Zn", "Zn", "Zn", "Zn", "Zn", "Zn", "Zn", "Zn", "Zn", "Zn", "Zn", "Zn", "Zn", "Zn", "Zn", "Zn", "Zn", "Zn", "Zn", "Zn", "Zn", "Zn", "Zn", "Zn", "Zn", "Zn"], "positions_A": [[-12.376, 2.86, 21.036], [-12.358, 4.965, 22.411], [-10.548, 3.95, 19.716], [-14.196, 6.044, 21.084], [-14.184, 8.179, 22.416], [-12.359, 7.086, 19.735], [-8.672, 2.853, 20.983], [-8.673, 4.946, 22.383], [-6.796, 3.945, 19.712], [-10.517, 6.043, 21.067], [-10.521, 8.18, 22.388], [-8.67, 7.084, 19.729], [-12.363, 9.224, 21.031], [-12.349, 11.371, 22.346], [-10.52, 10.26, 19.702], [-6.826, 6.04, 21.069], [-6.849, 8.162, 22.415], [-4.99, 7.111, 19.752], [-8.672, 9.215, 21.035], [-8.68, 11.367, 22.342], [-6.808, 10.259, 19.725], [-3.147, 6.042, 21.081], [-3.139, 8.175, 22.417], [-1.346, 7.101, 19.728], [-4.993, 9.228, 21.087], [-5.004, 11.367, 22.413], [-3.187, 10.314, 19.744], [-6.814, 12.421, 21.023], [-6.828, 14.526, 22.403], [-4.944, 13.505, 19.737], [-8.927, -5.119, 17.144], [-11.059, -3.693, 16.717], [-6.734, -3.847, 16.712], [-8.844, -2.386, 16.737], [-10.977, -0.933, 16.65], [-4.525, -2.546, 16.787], [-6.644, -1.081, 16.687], [-8.76, 0.333, 17.146], [-10.859, 1.745, 16.614], [-2.305, -1.267, 16.707], [-4.444, 0.178, 17.145], [-6.559, 1.602, 16.629], [-8.659, 3.044, 16.622], [-0.071, -0.003, 16.69], [-2.222, 1.433, 16.931], [-4.346, 2.868, 16.647], [-6.447, 4.304, 17.144], [-2.123, 4.149, 17.03], [-4.238, 5.593, 16.664], [-2.017, 6.873, 17.148], [-9.518, -3.723, 14.274], [-11.637, -2.287, 14.274], [-7.308, -2.446, 14.274], [-9.426, -1.01, 14.274], [-11.545, 0.425, 14.274], [-5.097, -1.17, 14.274], [-7.215, 0.266, 14.274], [-9.334, 1.702, 14.274], [-11.452, 3.138, 14.274], [-2.886, 0.106, 14.274], [-5.005, 1.542, 14.274], [-7.123, 2.978, 14.274], [-9.242, 4.414, 14.274], [-0.676, 1.383, 14.274], [-2.794, 2.819, 14.274], [-4.913, 4.254, 14.274], [-7.031, 5.69, 14.274], [-2.702, 5.531, 14.274], [-4.82, 6.967, 14.274], [-2.61, 8.243, 14.274], [-8.843, -5.105, 11.854], [-10.961, -3.669, 11.854], [-6.632, -3.829, 11.854], [-8.751, -2.393, 11.854], [-10.869, -0.957, 11.854], [-4.421, -2.553, 11.854], [-6.54, -1.117, 11.854], [-8.658, 0.319, 11.854], [-10.777, 1.755, 11.854], [-2.211, -1.276, 11.854], [-4.329, 0.16, 11.854], [-6.448, 1.595, 11.854], [-8.566, 3.031, 11.854], [0.0, 0.0, 11.854], [-2.119, 1.436, 11.854], [-4.237, 2.872, 11.854], [-6.356, 4.308, 11.854], [-2.026, 4.148, 11.854], [-4.145, 5.584, 11.854], [-1.934, 6.86, 11.854], [-9.518, -3.723, 9.454], [-11.637, -2.287, 9.454], [-7.308, -2.446, 9.454], [-9.426, -1.01, 9.454], [-11.545, 0.425, 9.454], [-5.097, -1.17, 9.454], [-7.215, 0.266, 9.454], [-9.334, 1.702, 9.454], [-11.452, 3.138, 9.454], [-2.886, 0.106, 9.454], [-5.005, 1.542, 9.454], [-7.123, 2.978, 9.454], [-9.242, 4.414, 9.454], [-0.676, 1.383, 9.454], [-2.794, 2.819, 9.454], [-4.913, 4.254, 9.454], [-7.031, 5.69, 9.454], [-2.702, 5.531, 9.454], [-4.82, 6.967, 9.454], [-2.61, 8.243, 9.454], [-8.843, -5.105, 7.0], [-10.961, -3.669, 7.0], [-6.632, -3.829, 7.0], [-8.751, -2.393, 7.0], [-10.869, -0.957, 7.0], [-4.421, -2.553, 7.0], [-6.54, -1.117, 7.0], [-8.658, 0.319, 7.0], [-10.777, 1.755, 7.0], [-2.211, -1.276, 7.0], [-4.329, 0.16, 7.0], [-6.448, 1.595, 7.0], [-8.566, 3.031, 7.0], [0.0, 0.0, 7.0], [-2.119, 1.436, 7.0], [-4.237, 2.872, 7.0], [-6.356, 4.308, 7.0], [-2.026, 4.148, 7.0], [-4.145, 5.584, 7.0], [-1.934, 6.86, 7.0]]}, "structure_after_dft": {"cell_A": [[-1.842, 9.572, 0.0], [-11.053, -6.382, 0.0], [0.0, 0.0, 29.417]], "symbols": ["Pt", "Se", "Se", "Pt", "Se", "Se", "Pt", "Se", "Se", "Pt", "Se", "Se", "Pt", "Se", "Se", "Pt", "Se", "Se", "Pt", "Se", "Se", "Pt", "Se", "Se", "Pt", "Se", "Se", "Pt", "Se", "Se", "Zn", "Zn", "Zn", "Zn", "Zn", "Zn", "Zn", "Zn", "Zn", "Zn", "Zn", "Zn", "Zn", "Zn", "Zn", "Zn", "Zn", "Zn", "Zn", "Zn", "Zn", "Zn", "Zn", "Zn", "Zn", "Zn", "Zn", "Zn", "Zn", "Zn", "Zn", "Zn", "Zn", "Zn", "Zn", "Zn", "Zn", "Zn", "Zn", "Zn", "Zn", "Zn", "Zn", "Zn", "Zn", "Zn", "Zn", "Zn", "Zn", "Zn", "Zn", "Zn", "Zn", "Zn", "Zn", "Zn", "Zn", "Zn", "Zn", "Zn", "Zn", "Zn", "Zn", "Zn", "Zn", "Zn", "Zn", "Zn", "Zn", "Zn", "Zn", "Zn", "Zn", "Zn", "Zn", "Zn", "Zn", "Zn", "Zn", "Zn", "Zn", "Zn", "Zn", "Zn", "Zn", "Zn", "Zn", "Zn", "Zn", "Zn", "Zn", "Zn", "Zn", "Zn", "Zn", "Zn", "Zn", "Zn", "Zn", "Zn"], "positions_A": [[-12.362, 2.862, 20.942], [-12.342, 4.967, 22.305], [-10.535, 3.953, 19.603], [-14.188, 6.044, 20.994], [-14.173, 8.183, 22.308], [-12.358, 7.082, 19.634], [-8.66, 2.858, 20.88], [-8.661, 4.947, 22.269], [-6.778, 3.949, 19.6], [-10.507, 6.046, 20.969], [-10.509, 8.183, 22.279], [-8.658, 7.085, 19.626], [-12.352, 9.226, 20.933], [-12.329, 11.373, 22.235], [-10.504, 10.262, 19.587], [-6.816, 6.044, 20.975], [-6.84, 8.166, 22.312], [-4.976, 7.112, 19.659], [-8.661, 9.218, 20.94], [-8.673, 11.368, 22.237], [-6.79, 10.264, 19.622], [-3.137, 6.042, 20.99], [-3.122, 8.178, 22.316], [-1.334, 7.1, 19.623], [-4.98, 9.23, 21.0], [-4.996, 11.37, 22.314], [-3.174, 10.313, 19.648], [-6.805, 12.424, 20.935], [-6.821, 14.531, 22.301], [-4.941, 13.5, 19.641], [-8.868, -5.113, 16.972], [-10.986, -3.679, 16.663], [-6.667, -3.839, 16.626], [-8.781, -2.392, 16.616], [-10.9, -0.944, 16.572], [-4.457, -2.553, 16.665], [-6.574, -1.105, 16.6], [-8.69, 0.322, 16.971], [-10.805, 1.749, 16.563], [-2.242, -1.275, 16.621], [-4.371, 0.169, 16.951], [-6.492, 1.6, 16.569], [-8.602, 3.033, 16.539], [-0.02, -0.002, 16.594], [-2.155, 1.435, 16.744], [-4.282, 2.867, 16.578], [-6.389, 4.308, 16.967], [-2.059, 4.153, 16.789], [-4.177, 5.59, 16.595], [-1.959, 6.865, 16.976], [-9.518, -3.723, 14.235], [-11.637, -2.287, 14.235], [-7.308, -2.446, 14.235], [-9.426, -1.01, 14.235], [-11.545, 0.425, 14.235], [-5.097, -1.17, 14.235], [-7.215, 0.266, 14.235], [-9.334, 1.702, 14.235], [-11.452, 3.138, 14.235], [-2.886, 0.106, 14.235], [-5.005, 1.542, 14.235], [-7.123, 2.978, 14.235], [-9.242, 4.414, 14.235], [-0.676, 1.383, 14.235], [-2.794, 2.819, 14.235], [-4.913, 4.254, 14.235], [-7.031, 5.69, 14.235], [-2.702, 5.531, 14.235], [-4.82, 6.967, 14.235], [-2.61, 8.243, 14.235], [-8.843, -5.105, 11.896], [-10.961, -3.669, 11.896], [-6.632, -3.829, 11.896], [-8.751, -2.393, 11.896], [-10.869, -0.957, 11.896], [-4.421, -2.553, 11.896], [-6.54, -1.117, 11.896], [-8.658, 0.319, 11.896], [-10.777, 1.755, 11.896], [-2.211, -1.276, 11.896], [-4.329, 0.16, 11.896], [-6.448, 1.595, 11.896], [-8.566, 3.031, 11.896], [0.0, 0.0, 11.896], [-2.119, 1.436, 11.896], [-4.237, 2.872, 11.896], [-6.356, 4.308, 11.896], [-2.026, 4.148, 11.896], [-4.145, 5.584, 11.896], [-1.934, 6.86, 11.896], [-9.518, -3.723, 9.567], [-11.637, -2.287, 9.567], [-7.308, -2.446, 9.567], [-9.426, -1.01, 9.567], [-11.545, 0.425, 9.567], [-5.097, -1.17, 9.567], [-7.215, 0.266, 9.567], [-9.334, 1.702, 9.567], [-11.452, 3.138, 9.567], [-2.886, 0.106, 9.567], [-5.005, 1.542, 9.567], [-7.123, 2.978, 9.567], [-9.242, 4.414, 9.567], [-0.676, 1.383, 9.567], [-2.794, 2.819, 9.567], [-4.913, 4.254, 9.567], [-7.031, 5.69, 9.567], [-2.702, 5.531, 9.567], [-4.82, 6.967, 9.567], [-2.61, 8.243, 9.567], [-8.843, -5.105, 7.165], [-10.961, -3.669, 7.165], [-6.632, -3.829, 7.165], [-8.751, -2.393, 7.165], [-10.869, -0.957, 7.165], [-4.421, -2.553, 7.165], [-6.54, -1.117, 7.165], [-8.658, 0.319, 7.165], [-10.777, 1.755, 7.165], [-2.211, -1.276, 7.165], [-4.329, 0.16, 7.165], [-6.448, 1.595, 7.165], [-8.566, 3.031, 7.165], [0.0, 0.0, 7.165], [-2.119, 1.436, 7.165], [-4.237, 2.872, 7.165], [-6.356, 4.308, 7.165], [-2.026, 4.148, 7.165], [-4.145, 5.584, 7.165], [-1.934, 6.86, 7.165]]}}], "run_times": ["starting structure from the learned potential PET-MAD, 2 runs (110 to 130 atoms): 82 to 114 s each on 16 vCPUs (AMD EPYC).", "r²SCAN+rVV10 relaxation in our DFT code, 2 runs (110 to 130 atoms): 536 to 540 s each on 60 vCPUs (AMD EPYC).", "r²SCAN+rVV10 single point in our DFT code, 2 runs (110 to 130 atoms): 255 to 256 s each on 60 vCPUs (AMD EPYC).", "r²SCAN+rVV10 single points on the whole and its two parts in our DFT code, 2 runs (110 to 130 atoms): 226 to 284 s each on 60 vCPUs (AMD EPYC)."]}